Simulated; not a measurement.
{"formula": "Zn2Sn2As3P", "space_group": "C2", "property": "point defect", "of": {"defect": "As on P's site"}, "method": {"name": "DD-RSH-CAM supercell at one k-point, with the atoms held where r²SCAN+rVV10 left them after a search in PBEsol, and corrected for its size", "program": "VASP 6.6.1, with our DFT code for the band gap and the permittivities, and pydefect 0.10.1 for the correction", "known_error": "This sort of defect wasn't checked systematically, but donors' levels deeper than 0.1 eV were 0.4 eV from measured ones on average, and anion vacancies' 0.2 eV."}, "notes": ["Charges from +2 to −2 were calculated, in a supercell of 48 atoms whose images lie 10.8 Å apart. There, at one mean-value k-point, away from Γ, VASP relaxed 14 defect structures with PBEsol, and then, with r²SCAN+rVV10, the best at each charge that the defect held. A relaxation stops, often at its first step in the second functional, once it is predicted to gain under 4 meV more in the first or 8 meV in the second, and that gain is counted. One that runs out of steps may have up to 50 meV left. The size correction (after Kumagai and Oba) uses a static permittivity of 14.5 to 15.1 by axis.", "An electron that might trap itself beside it wasn't sought. Only the nearest neighbours are listed, so longer bonds may be left out."], "caution": "The crystal's structure or ground state is in some doubt; see the notes after the results.", "structure": {"cell": {"a": 12.968, "b": 5.792, "c": 5.775, "beta": 116.44}, "sites": [["Zn", "4c", 0.1206, 0, 0.8604], ["Sn", "4c", 0.1244, 0.4877, 0.3776], ["As", "2a", 0, 0.7662, 0], ["As", "4c", 0.2499, 0.7416, 0.7769], ["P", "2b", 0, 0.2252, 0.5]], "relaxed_in": "r²SCAN+rVV10", "starting_structure": "a calculated one from the Open Quantum Materials Database"}, "values": {"host_band_gap_eV": 1.07, "stable_charges": [0], "transition_levels": []}, "ground_state": {"method": "r²SCAN+rVV10", "program": "our DFT code", "energy_above_hull_meV_per_atom": 2, "magnetic_order": "none"}, "notes_on_the_results": {"notes": ["VASP then ran DD-RSH-CAM on one of the defect's structures and on the perfect cell, with the atoms held. Those are the states that were stable in r²SCAN or might become so, and the hybrid hasn't tested any other charge. The valence-band top is the perfect cell's highest level, moved by r²SCAN's step from its k-point to the true top, and the gap of 1.1 eV is DD-RSH-CAM's by our DFT code. These values leave out spin–orbit coupling, which narrows the ground state's gap by 0.07 eV. DD-RSH-CAM's share of exact exchange falls from 100% at short range to 8% at long range, which is the inverse of the crystal's electronic permittivity, and is half way between at 0.4 Å.", "The defect is neutral at every Fermi level, with no level found in the gap. No positive state was found to be stable in the gap. No negative state was found to be stable in the gap.", "Counting from the valence-band top, the study from r²SCAN+rVV10's energies, in HSE06's gap of 1.0 eV, has no level in the gap.", "At a charge of 0, it has 2 Zn at 2.44 Å and 2 Sn at 2.60 Å, where P had 2 Zn at 2.36 Å and 2 Sn at 2.54 Å.", "The remaining notes are on the crystal's structure and ground state.", "At its size, the gap in r²SCAN+rVV10 is typically 20 to 40% too narrow, by our tests, and can be under half the real one."]}, "run_times": {"this_property": ["Our DFT code, r²SCAN DFPT permittivity and Born charges with their ground state (8 atoms, 200 k-points, further k-points of its own for the field's response): 3.3 min on 16 vCPUs (AMD EPYC).", "Our DFT code, RPA@r²SCAN dielectric matrix at one q-point with its ground state (8 atoms, 4 k-points, 810 empty bands, 150 eV screening cutoff): 16 s on 16 vCPUs (AMD EPYC).", "Our DFT code, DD-RSH-CAM single point (8 atoms, 75 k-points): 1.8 min on 16 vCPUs (AMD EPYC).", "Our DFT code, DD-RSH-CAM's screened stand-in single point with band energies (8 atoms, 75 k-points, bands at 3 k-points): 2.2 min on 16 vCPUs (AMD EPYC).", "Our DFT code, r²SCAN single point, 2 runs (8 atoms): 11 s (48 k-points) and 22 s (200 k-points) on 4 vCPUs (AMD EPYC).", "Our DFT code, r²SCAN single point with band energies (8 atoms, 135 k-points, bands at 172 k-points): 15 s on 16 vCPUs (AMD EPYC).", "Our DFT code, r²SCAN single point with band energies, 2 runs (8 atoms): 12 s (5×5×5 k-mesh, bands at 4 k-points) and 19 s (135 k-points, bands at 5 k-points) on 4 vCPUs (AMD EPYC).", "Our DFT code, HSE06 single point with band energies (8 atoms, 75 k-points, bands at 3 k-points): 1.9 min on 16 vCPUs (AMD EPYC).", "Our DFT code, r²SCAN DFPT Γ-point phonons, permittivity and Born charges with their ground state (8 atoms, 200 k-points, further k-points of its own for the field's response): 3.7 min on 16 vCPUs (AMD EPYC).", "pydefect, finite-size charge corrections, 14 runs: 2 to 3 s each on 4 vCPUs, summing to 38 s.", "Its runs, timed or not, include those on the perfect crystal, and the semilocal search for the defect's structures."]}}